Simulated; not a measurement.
{"formula": "CsGe2SbCl8", "space_group": "P-1", "property": "electric field gradients and quadrupole couplings", "method": {"name": "r²SCAN+rVV10", "program": "dft", "known_error": "In our tests on 74 crystals, 83 quadrupole couplings of various elements lay typically 10% from the measured ones, and within 25% four times in five, though small ones can be far off."}, "notes": ["The gradients are for atoms at rest. Vzz is the tensor's principal value of largest size. A coupling is the size of eQVzz/h, for the isotope's tabulated quadrupole moment Q (Stone, IAEA, INDC(NDS)-0833, 2021). A site's number counts its element's sites in the structure's order.", "Spin–orbit coupling is left out, which can move the gradients at and beside Sb. In our tests it moved some heavy elements' by next to nothing, and Bi's in Bi₂Se₃ by over half.", "The remaining notes are on the crystal's structure and ground state.", "The gap of a halide in r²SCAN+rVV10 is typically 25 to 35% too narrow, by our tests."], "caution": "The crystal's structure or ground state is in some doubt; see the notes after the results.", "values": {"sites": {"Cs": {"Vzz_1e21_V_per_m2": 1.74, "asymmetry": 0.34, "isotope": "133Cs", "quadrupole_coupling_size_MHz": 0.144, "highest_NQR_line_MHz": 0.031}, "Ge": {"Vzz_1e21_V_per_m2": -15.5, "asymmetry": 0.09, "isotope": "73Ge", "quadrupole_coupling_size_MHz": 73.5, "highest_NQR_line_MHz": 12.2}, "Sb": {"Vzz_1e21_V_per_m2": 11.1, "asymmetry": 0.54, "isotope": "121Sb", "quadrupole_coupling_size_MHz": 146, "highest_NQR_line_MHz": 41.7}, "Cl1": {"Vzz_1e21_V_per_m2": 12.3, "asymmetry": 0.49, "Vzz_axis": "at 13° to its shortest bond (to Sb)", "isotope": "35Cl", "quadrupole_coupling_size_MHz": 24.2, "highest_NQR_line_MHz": 12.6}, "Cl2": {"Vzz_1e21_V_per_m2": 13.0, "asymmetry": 0.79, "Vzz_axis": "at 23° to its shortest bond (to Ge)", "isotope": "35Cl", "quadrupole_coupling_size_MHz": 25.7, "highest_NQR_line_MHz": 14.1}, "Cl3": {"Vzz_1e21_V_per_m2": 16.1, "asymmetry": 0.21, "Vzz_axis": "towards a neighbouring Ge", "isotope": "35Cl", "quadrupole_coupling_size_MHz": 31.9, "highest_NQR_line_MHz": 16.1}, "Cl4": {"Vzz_1e21_V_per_m2": -9.6, "asymmetry": 0.73, "Vzz_axis": "at 89° to its shortest bond (to Ge)", "isotope": "35Cl", "quadrupole_coupling_size_MHz": 19.0, "highest_NQR_line_MHz": 10.3}}}, "structure": {"cell": {"a": 5.906, "b": 7.255, "c": 9.012, "alpha": 81.61, "beta": 94.65, "gamma": 103.23}, "sites": [["Cs", "1a", 0, 0, 0], ["Ge", "2i", 0.4369, 0.6464, 0.3199], ["Sb", "1b", 0, 0, 0.5], ["Cl", "2i", 0.2021, 0.272, 0.2974], ["Cl", "2i", 0.053, 0.7131, 0.3489], ["Cl", "2i", 0.4124, 0.6975, 0.0678], ["Cl", "2i", 0.376, -0.0036, 0.6812]], "relaxed_in": "r²SCAN+rVV10", "starting_structure": "a calculated one from the Alexandria database"}, "ground_state": {"method": "r²SCAN+rVV10", "program": "dft", "energy_above_hull_meV_per_atom": 69, "magnetic_order": "none"}, "notes_on_the_results": {"notes": ["By Löwdin's projections, Cl1's p orbital along the axis of Vzz holds 1.65 electrons, and the two across it 1.89 each on average; Cl2's p orbital along the axis of Vzz holds 1.62 electrons, and the two across it 1.87 each on average; Cl3's p orbital along the axis of Vzz holds 1.57 electrons, and the two across it 1.89 each on average. These counts move charge from anions to cations, so they compare only between sites with like neighbours, and to about 0.03 electron. In our tests such counts followed large changes of a gradient, but not always those of about 10%.", "The remaining notes are on the crystal's structure and ground state.", "The crystal's relaxation moved far from the starting structure."]}, "run_times": {"this_property": ["r²SCAN+rVV10 single point with electric field gradients (12 atoms, 112 k-points): 18 s on 16 vCPUs (Intel Xeon).", "r²SCAN+rVV10 single point (12 atoms, 112 k-points): 24 s on 16 vCPUs (Intel Xeon).", "Together these used 11 vCPU-minutes."]}}